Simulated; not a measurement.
{"formula": "PbBrF", "space_group": "P4/nmm", "property": "relaxed structure and ground state", "method": {"name": "LAK", "program": "VASP 6.6.1", "in_general": "The crystal is relaxed with density functional theory in VASP, a plane-wave PAW code, using LAK, a meta-GGA functional, with spin. DFT starts from a learned potential's guess (PET-MAD or PET-OMat) where that lies near the starting structure, and from the starting structure too where the guess goes far. A few collinear magnetic orders are tried wherever a moment survives, and the relaxation keeps the starting symmetry unless such an order lowers it. All this is at 0 K, for perfectly ordered crystals, without zero-point energy, spin–orbit coupling, a Hubbard U or long-range dispersion forces. VASP gives the energies, forces and stresses, and our own optimiser moves the atoms and the cell, with the stress corrected for the finite cutoff.", "caveats": ["Spin–orbit coupling, which is left out, may narrow this gap. In our tests on 186 insulators with lead, pooled over methods from PBE and r²SCAN to hybrids and G₀W₀, it took 0.3 eV off the gap in the median, and up to 1.4."]}, "values": {"volume_Å3_per_atom": 23.57, "density_g_per_cm3": 7.19, "formation_energy_eV_per_atom": -1.993, "band_gap_eV": 3.08, "least_direct_gap_eV": 3.08, "magnetic_order": "none"}, "structure": {"origin_choice": 2, "cell": {"a": 4.261, "c": 7.789}, "sites": [["Pb", "2c", 0.25, 0.25, 0.1875], ["Br", "2c", 0.25, 0.25, 0.6535], ["F", "2a", 0.75, 0.25, 0]], "relaxed_in": "LAK", "starting_structure": "a measured one from the Crystallography Open Database", "before_relaxation": {"space_group": "P4/nmm", "origin_choice": 2, "cell": {"a": 4.18, "c": 7.59}, "sites": [["Pb", "2c", 0.25, 0.25, 0.195], ["Br", "2c", 0.25, 0.25, 0.65], ["F", "2a", 0.75, 0.25, 0]]}}, "measured": ["Measured at an unlisted temperature: a = 4.180 Å and c = 7.590 Å (Bannister, Mineralogical Magazine and Journal of the Mineralogical Society, 1935; COD 9011785). Cells that old were often given in kX units, and so may be 0.2% too short. The relaxed volume is 6.6% larger. In the measured cell, the relaxed fractional coordinates put every atom within 0.06 Å of its measured place."], "notes_on_the_results": {"notes": ["Relaxed PbBrF: space group P4/nmm, 6 atoms in the primitive cell, 23.57 Å³ per atom, 7.19 g/cm³", "Neighbours: Pb has 4 F at 2.58 Å and 5 Br (4 at 3.26 and 1 at 3.63 Å) [1 more Br at 4.16 Å]. Br has 5 Pb (4 at 3.26 and 1 at 3.63 Å). F has 4 Pb at 2.58 Å.", "Formation energy: −1.993 eV per atom, from fcc Pb (space group Fm-3m), solid Br₂ (space group Cmce) and F₂ molecules.", "Magnetism: no moments survive from a start with parallel spins.", "Band gap (LAK): 3.08 eV, direct, at Z. Spin–orbit coupling, which is left out, may narrow this gap. In our tests on 186 insulators with lead, pooled over methods from PBE and r²SCAN to hybrids and G₀W₀, it took 0.3 eV off the gap in the median, and up to 1.4."]}, "run_times": {"this_calculation": ["VASP, LAK single point (6 atoms, 36 k-points, spin-polarised, light settings): 75 s on 4 vCPUs (AMD EPYC).", "The learned potential PET-OMat, finite-difference Hessian to precondition DFT's relaxation, 2 runs (6 atoms): 10 to 11 s each on 4 vCPUs (AMD EPYC).", "VASP, LAK relaxation, 2 runs (6 atoms): 3.6 min (36 k-points, 4 steps) and 7.3 min (150 k-points, 3 steps) on 4 vCPUs (AMD EPYC).", "VASP, LAK single point with band energies (6 atoms, 64 k-points, bands at 87 k-points): 9.2 min on 4 vCPUs (AMD EPYC).", "Together these used 87 vCPU-minutes."]}}